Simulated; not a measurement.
{"material": "amorphous La₀.₆Hf₀.₄O₁.₇ on Si₃Ge", "family": "amorphous insulators on silicon, germanium and other cubic channels", "design": {"channel": "Si3Ge", "host": "La", "guest": "Hf", "share": 0.4, "nitrogen": 0}, "what": "one periodic stack of amorphous La₀.₆Hf₀.₄O₁.₇ and Si₃Ge(001), with two interfaces", "formula": "Hf16La24Ge24O84Si64", "method": "A stack is periodic, with two abrupt interfaces on Si₃Ge(001), and has no native oxide, interlayer, hydrogen or fixed charge. The insulator has just enough extra anions to take the electrons of the faces' cut bonds. The channel is an unstrained, ordered cell of eight atoms, and not a random alloy. The insulator was melted and quenched between the faces by the learned potential PET-MAD, with every mass set to 25 u, under restraints that keep the channel whole, its back bonds free of anions, the anions apart and the film unpolarised. Then r²SCAN relaxed it for up to about eight steps at one k-point, with the channel's inner planes held, and lined up the two sides by the potentials at their atoms. The insulator's edges are medians over 6 cells of the glass alone, which PET-MAD quenched and r²SCAN relaxed. They are from PBE0 with 1/ε∞ of exact exchange, in one snapshot of PET-MAD's zero-point and 300 K vibrations. The channel's edges are HSE06's at r²SCAN's lattice, with the valence edge raised as spin–orbit coupling raises r²SCAN's. The code is our DFT code, but for the channel's lattice and spin–orbit shift and the glass's ε∞, which are VASP's.", "check_against_measurements": {"summary": "This method failed its check, against internal photoemission from one group on 12 channels and photoemission from seven groups on silicon. Between channels, a change in the insulator's conduction edge over the channel's valence edge was 0.68 eV off (root mean square), where 0.5 was allowed and predicting no change gives 0.70. A change of insulator was 0.69 eV off for electrons, against 0.64, and 0.87 for holes, against 0.92. Without silica, both were about twice as far off as predicting no change. Against internal photoemission, the conduction edges of insulators other than silica lay 0.5 eV too low on silicon, on average, and 0.5 eV too high on germanium. Barriers for holes were 0.7 eV too high on average, and Al₂O₃'s and HfO₂'s on silicon 0.9 to 2.3 eV too high. Nine of the alloy channels weren't compared, SiGe among them. The channel's gap, which the barrier for electrons subtracts, is unchecked, as are the density, the permittivity and the bonds.", "properties": {}}, "caveats": ["The potential feels no long-range field, and it sets where the ions near the interface end up, and so the interface's dipole. Melting eight pairs again in r²SCAN moved their mean barriers by up to 0.7 eV, and the standard errors leave that out.", "A stack has a gap if r²SCAN gives it over 0.3 eV at its one k-point. The others are averaged in, and the mean is unsound if they are the majority.", "By our own rule, a cell is partly crystallised if its cations' strongest Bragg peak is over half a perfect crystal's. Glassy ones have 0.15 to 0.4 of it, and some lie between.", "The hybrid's gaps of these glasses can miss those of real films by about 2 eV either way. Silica's is 9.9 eV against a measured 8.9 (Afanas'ev and Stesmans, 2000)."], "against_photoemission": "This very pair wasn't compared. In the check's AlLaO₃ on Si, the insulator's conduction edge over the channel's valence edge is within 0.1 eV of one group's measured value, and the barrier for holes is 0.36 eV above what follows from that group's gap of the insulator. In the check's LaLuO₃ on Si, the insulator's conduction edge over the channel's valence edge is 0.12 eV below one group's measured value, and the barrier for holes is 0.21 eV above what follows from that group's gap of the insulator. In the check's LaScO₃ on Si, the insulator's conduction edge over the channel's valence edge is 0.18 eV below one group's measured value, and the barrier for holes is within 0.1 eV of what follows from that group's gap of the insulator. This design may miss by another amount.", "this_stack": {"electron_barrier_ev": 2.136, "hole_barrier_ev": 2.617, "r2scan_gap_at_one_k_point_ev": 1.037}, "mean_of_all_stacks": {"electron_barrier_ev": 2.049, "hole_barrier_ev": 2.704, "percent_with_a_gap": 90.0}, "partly_crystallised": false, "strongest_bragg_peak_of_the_cations": 0.251, "mean_atom_of_the_channel_faces": {"bonds_to_insulator_anions": 2.0, "bonds_to_insulator_cations": 0.0, "bonds_along_the_face": 0.0, "share_with_under_four_bonds": 0.0}, "largest_force_left_ev_angstrom": 0.058, "quench_ps": 13.8, "structure_from_learned_potential": {"lattice_angstrom": [[10.99, 0.0, 0.0], [0.0, 10.99, 0.0], [0.0, 0.0, 32.011]], "sites_fractional": [["Si", 0.9819, 0.9767, 0.428], ["Si", 0.284, 0.2724, 0.4313], ["Si", 0.0245, 0.5196, 0.4279], ["Si", 0.2373, 0.7165, 0.4337], ["Si", 0.5192, 0.0186, 0.4293], ["Si", 0.7296, 0.2177, 0.433], ["Si", 0.4934, 0.475, 0.4376], ["Si", 0.7738, 0.7761, 0.4262], ["Ge", 0.1319, 0.3712, 0.388], ["Si", 0.3823, 0.1299, 0.3871], ["Ge", 0.1321, 0.8666, 0.3893], ["Si", 0.3854, 0.6181, 0.3914], ["Ge", 0.6285, 0.3696, 0.3909], ["Si", 0.8762, 0.1235, 0.3874], ["Ge", 0.6238, 0.876, 0.3859], ["Si", 0.8826, 0.6295, 0.3867], ["Si", 0.0003, 0.2495, 0.3445], ["Ge", 0.2528, 0.0018, 0.3449], ["Si", 0.0033, 0.7512, 0.343], ["Ge", 0.2556, 0.5029, 0.3441], ["Si", 0.5034, 0.2527, 0.3436], ["Ge", 0.7516, 0.0021, 0.3422], ["Si", 0.4975, 0.747, 0.3448], ["Ge", 0.752, 0.5005, 0.3454], ["Si", 0.1236, 0.1264, 0.3004], ["Si", 0.3764, 0.3736, 0.3004], ["Si", 0.1236, 0.6264, 0.3004], ["Si", 0.3764, 0.8736, 0.3004], ["Si", 0.6236, 0.1264, 0.3004], ["Si", 0.8764, 0.3736, 0.3004], ["Si", 0.6236, 0.6264, 0.3004], ["Si", 0.8764, 0.8736, 0.3004], ["Si", 0.9986, 0.0014, 0.2584], ["Si", 0.2514, 0.2486, 0.2584], ["Si", 0.9986, 0.5014, 0.2584], ["Si", 0.2514, 0.7486, 0.2584], ["Si", 0.4986, 0.0014, 0.2584], ["Si", 0.7514, 0.2486, 0.2584], ["Si", 0.4986, 0.5014, 0.2584], ["Si", 0.7514, 0.7486, 0.2584], ["Ge", 0.1236, 0.3736, 0.2155], ["Si", 0.3764, 0.1264, 0.2155], ["Ge", 0.1236, 0.8736, 0.2155], ["Si", 0.3764, 0.6264, 0.2155], ["Ge", 0.6236, 0.3736, 0.2155], ["Si", 0.8764, 0.1264, 0.2155], ["Ge", 0.6236, 0.8736, 0.2155], ["Si", 0.8764, 0.6264, 0.2155], ["Si", 0.9986, 0.2486, 0.1717], ["Ge", 0.2514, 0.0014, 0.1717], ["Si", 0.9986, 0.7486, 0.1717], ["Ge", 0.2514, 0.5014, 0.1717], ["Si", 0.4986, 0.2486, 0.1717], ["Ge", 0.7514, 0.0014, 0.1717], ["Si", 0.4986, 0.7486, 0.1717], ["Ge", 0.7514, 0.5014, 0.1717], ["Si", 0.1236, 0.1264, 0.1287], ["Si", 0.3764, 0.3736, 0.1287], ["Si", 0.1236, 0.6264, 0.1287], ["Si", 0.3764, 0.8736, 0.1287], ["Si", 0.6236, 0.1264, 0.1287], ["Si", 0.8764, 0.3736, 0.1287], ["Si", 0.6236, 0.6264, 0.1287], ["Si", 0.8764, 0.8736, 0.1287], ["Si", 0.9988, 1.0, 0.0845], ["Si", 0.2524, 0.247, 0.0855], ["Si", 0.0017, 0.4972, 0.089], ["Si", 0.2475, 0.7506, 0.0872], ["Si", 0.4954, 0.0034, 0.0876], ["Si", 0.7517, 0.2459, 0.0854], ["Si", 0.4972, 0.5001, 0.0849], ["Si", 0.7511, 0.7476, 0.088], ["Ge", 0.1219, 0.373, 0.0443], ["Si", 0.3768, 0.1232, 0.0413], ["Ge", 0.1146, 0.8616, 0.0414], ["Si", 0.3697, 0.6295, 0.0442], ["Ge", 0.6168, 0.3635, 0.0418], ["Si", 0.8719, 0.1187, 0.0403], ["Ge", 0.6153, 0.8674, 0.0483], ["Si", 0.877, 0.6196, 0.0483], ["Si", 0.9784, 0.2672, 0.0024], ["Ge", 0.2732, 0.9634, 0.9999], ["Si", 0.0003, 0.718, 0.0002], ["Ge", 0.2276, 0.5243, 0.9998], ["Si", 0.5204, 0.2203, 0.9961], ["Ge", 0.7202, 0.9967, 0.9994], ["Si", 0.4852, 0.7596, 0.0027], ["Ge", 0.7637, 0.4867, 0.0027], ["O", 0.7701, 0.5479, 0.7771], ["O", 0.9644, 0.4583, 0.4689], ["La", 0.6196, 0.8013, 0.6223], ["O", 0.097, 0.8177, 0.8653], ["O", 0.6313, 0.485, 0.8552], ["La", 0.7614, 0.5383, 0.6851], ["La", 0.0434, 0.0776, 0.6107], ["O", 0.6602, 0.2778, 0.7899], ["O", 0.6697, 0.6793, 0.5524], ["O", 0.2968, 0.119, 0.8759], ["La", 0.9764, 0.2629, 0.6993], ["O", 0.3579, 0.0916, 0.5542], ["O", 0.8947, 0.0712, 0.7921], ["O", 0.8301, 0.2586, 0.8527], ["La", 0.2512, 0.9981, 0.493], ["La", 0.9314, 0.3855, 0.9108], ["Hf", 0.7034, 0.1416, 0.6535], ["Hf", 0.5984, 0.5135, 0.5698], ["O", 0.7101, 0.9117, 0.9514], ["O", 0.0389, 0.0305, 0.4709], ["O", 0.6266, 0.1167, 0.5991], ["O", 0.5649, 0.6865, 0.9687], ["O", 0.2224, 0.0123, 0.9493], ["O", 0.7818, 0.9358, 0.8454], ["O", 0.9218, 0.3604, 0.773], ["O", 0.2271, 0.9963, 0.6387], ["Hf", 0.9998, 0.6606, 0.864], ["O", 0.3456, 0.8798, 0.8688], ["La", 0.8395, 0.5944, 0.5135], ["O", 0.1081, 0.3146, 0.8812], ["O", 0.5447, 0.1592, 0.6934], ["O", 0.768, 0.4464, 0.5577], ["La", 0.3287, 0.1591, 0.6722], ["O", 0.3171, 0.6339, 0.6911], ["La", 0.872, 0.8497, 0.7099], ["O", 0.9416, 0.4535, 0.6594], ["O", 0.4917, 0.8641, 0.5616], ["O", 0.4, 0.8664, 0.9796], ["O", 0.4246, 0.5934, 0.5575], ["O", 0.6073, 0.107, 0.981], ["O", 0.2909, 0.4694, 0.9534], ["Hf", 0.7566, 0.4106, 0.8197], ["O", 0.3629, 0.3659, 0.879], ["La", 0.4344, 0.2163, 0.8313], ["Hf", 0.1466, 0.9897, 0.728], ["Hf", 0.211, 0.4603, 0.8583], ["O", 0.1469, 0.8181, 0.6986], ["O", 0.501, 0.356, 0.581], ["O", 0.0252, 0.2234, 0.5536], ["O", 0.8364, 0.7005, 0.8854], ["O", 0.7518, 0.542, 0.9501], ["La", 0.0355, 0.2209, 0.8174], ["O", 0.8776, 0.8766, 0.4403], ["O", 0.7159, 0.9736, 0.6748], ["La", 0.5176, 0.7419, 0.504], ["La", 0.3753, 0.4954, 0.6306], ["O", 0.0833, 0.5399, 0.8995], ["O", 0.8734, 0.1784, 0.6362], ["O", 0.1191, 0.5847, 0.8161], ["O", 0.9277, 0.7405, 0.8078], ["Hf", 0.2662, 0.377, 0.7481], ["O", 0.5969, 0.5648, 0.6287], ["O", 0.3386, 0.5333, 0.7689], ["O", 0.4657, 0.2838, 0.9555], ["O", 0.9109, 0.4967, 0.8426], ["Hf", 0.961, 0.923, 0.8244], ["La", 0.5578, 0.9459, 0.7318], ["Hf", 0.7262, 0.1022, 0.8256], ["La", 0.5299, 0.9527, 0.9074], ["O", 0.3336, 0.6004, 0.8659], ["O", 0.7872, 0.2531, 0.4772], ["O", 0.5511, 0.5249, 0.4804], ["O", 0.7229, 0.835, 0.7559], ["O", 0.7916, 0.7287, 0.6576], ["O", 0.5047, 0.7601, 0.6921], ["O", 0.0487, 0.0452, 0.862], ["La", 0.9985, 0.2446, 0.4862], ["O", 0.2978, 0.7582, 0.6161], ["O", 0.4598, 0.9619, 0.4712], ["O", 0.4524, 0.9389, 0.6431], ["O", 0.7391, 0.2944, 0.6955], ["O", 0.9065, 0.7645, 0.9656], ["O", 0.568, 0.4781, 0.7202], ["La", 0.2578, 0.2534, 0.935], ["O", 0.7157, 0.7287, 0.4691], ["O", 0.6194, 0.1205, 0.4458], ["O", 0.1283, 0.6177, 0.4449], ["O", 0.4198, 0.2712, 0.7598], ["Hf", 0.5859, 0.2979, 0.7332], ["O", 0.1777, 0.519, 0.6119], ["La", 0.7004, 0.7315, 0.8199], ["O", 0.3314, 0.9691, 0.7187], ["Hf", 0.3472, 0.9383, 0.5893], ["O", 0.108, 0.9289, 0.7833], ["O", 0.3294, 0.3676, 0.687], ["O", 0.4843, 0.738, 0.7799], ["Hf", 0.9671, 0.5399, 0.7757], ["O", 0.5941, 0.1186, 0.8706], ["O", 0.0427, 0.2372, 0.9585], ["Hf", 0.7382, 0.7295, 0.9357], ["La", 0.2917, 0.7387, 0.8169], ["O", 0.0134, 0.5896, 0.5512], ["O", 0.385, 0.3729, 0.4475], ["O", 0.1749, 0.182, 0.7332], ["Hf", 0.4591, 0.62, 0.7333], ["O", 0.2186, 0.3386, 0.8084], ["O", 0.8746, 0.3684, 0.9873], ["O", 0.9365, 0.6372, 0.7233], ["O", 0.6052, 0.762, 0.8907], ["Hf", 0.1998, 0.9699, 0.8885], ["La", 0.1008, 0.6022, 0.6789], ["La", 0.9948, 0.4042, 0.5925], ["O", 0.1079, 0.6285, 0.9836], ["Hf", 0.3249, 0.8233, 0.6737], ["O", 0.9979, 0.0319, 0.6954], ["La", 0.4855, 0.522, 0.9086], ["La", 0.2092, 0.6689, 0.5541], ["O", 0.1204, 0.236, 0.6421], ["La", 0.5404, 0.1895, 0.5441], ["O", 0.2232, 0.211, 0.4721], ["O", 0.5849, 0.0565, 0.7902], ["O", 0.2854, 0.7629, 0.4791], ["O", 0.2003, 0.8912, 0.552], ["O", 0.1043, 0.4609, 0.7336]]}, "structure_after_r2scan": {"lattice_angstrom": [[10.99, 0.0, 0.0], [0.0, 10.99, 0.0], [0.0, 0.0, 32.011]], "sites_fractional": [["Si", 0.9782, 0.9775, 0.4276], ["Si", 0.2754, 0.2769, 0.4285], ["Si", 0.0208, 0.5201, 0.4265], ["Si", 0.2306, 0.7189, 0.4328], ["Si", 0.516, 0.0166, 0.4256], ["Si", 0.7227, 0.2174, 0.4328], ["Si", 0.484, 0.4791, 0.4352], ["Si", 0.7709, 0.7781, 0.4245], ["Ge", 0.1273, 0.3753, 0.3857], ["Si", 0.3781, 0.1322, 0.386], ["Ge", 0.128, 0.8686, 0.3889], ["Si", 0.3801, 0.6227, 0.3905], ["Ge", 0.6243, 0.3713, 0.3911], ["Si", 0.8739, 0.1259, 0.3878], ["Ge", 0.6233, 0.8763, 0.3836], ["Si", 0.8794, 0.6301, 0.3859], ["Si", 0.9987, 0.2488, 0.3439], ["Ge", 0.2514, 0.0015, 0.3443], ["Si", 0.0019, 0.7506, 0.3426], ["Ge", 0.2552, 0.5046, 0.343], ["Si", 0.5028, 0.253, 0.3431], ["Ge", 0.7527, 0.0037, 0.3416], ["Si", 0.4965, 0.7464, 0.3438], ["Ge", 0.7504, 0.4995, 0.345], ["Si", 0.1236, 0.1264, 0.3004], ["Si", 0.3764, 0.3736, 0.3004], ["Si", 0.1236, 0.6264, 0.3004], ["Si", 0.3764, 0.8736, 0.3004], ["Si", 0.6236, 0.1264, 0.3004], ["Si", 0.8764, 0.3736, 0.3004], ["Si", 0.6236, 0.6264, 0.3004], ["Si", 0.8764, 0.8736, 0.3004], ["Si", 0.9986, 0.0014, 0.2584], ["Si", 0.2514, 0.2486, 0.2584], ["Si", 0.9986, 0.5014, 0.2584], ["Si", 0.2514, 0.7486, 0.2584], ["Si", 0.4986, 0.0014, 0.2584], ["Si", 0.7514, 0.2486, 0.2584], ["Si", 0.4986, 0.5014, 0.2584], ["Si", 0.7514, 0.7486, 0.2584], ["Ge", 0.1236, 0.3736, 0.2155], ["Si", 0.3764, 0.1264, 0.2155], ["Ge", 0.1236, 0.8736, 0.2155], ["Si", 0.3764, 0.6264, 0.2155], ["Ge", 0.6236, 0.3736, 0.2155], ["Si", 0.8764, 0.1264, 0.2155], ["Ge", 0.6236, 0.8736, 0.2155], ["Si", 0.8764, 0.6264, 0.2155], ["Si", 0.9986, 0.2486, 0.1717], ["Ge", 0.2514, 0.0014, 0.1717], ["Si", 0.9986, 0.7486, 0.1717], ["Ge", 0.2514, 0.5014, 0.1717], ["Si", 0.4986, 0.2486, 0.1717], ["Ge", 0.7514, 0.0014, 0.1717], ["Si", 0.4986, 0.7486, 0.1717], ["Ge", 0.7514, 0.5014, 0.1717], ["Si", 0.1236, 0.1264, 0.1287], ["Si", 0.3764, 0.3736, 0.1287], ["Si", 0.1236, 0.6264, 0.1287], ["Si", 0.3764, 0.8736, 0.1287], ["Si", 0.6236, 0.1264, 0.1287], ["Si", 0.8764, 0.3736, 0.1287], ["Si", 0.6236, 0.6264, 0.1287], ["Si", 0.8764, 0.8736, 0.1287], ["Si", 0.9996, 0.0017, 0.0842], ["Si", 0.2513, 0.2482, 0.0856], ["Si", 0.0023, 0.4968, 0.0888], ["Si", 0.2467, 0.7533, 0.087], ["Si", 0.4972, 0.0018, 0.0883], ["Si", 0.7502, 0.249, 0.0846], ["Si", 0.4971, 0.5011, 0.0849], ["Si", 0.7509, 0.7484, 0.0884], ["Ge", 0.1248, 0.3757, 0.0433], ["Si", 0.379, 0.1241, 0.0432], ["Ge", 0.1187, 0.8687, 0.0399], ["Si", 0.3715, 0.6333, 0.0446], ["Ge", 0.6166, 0.3701, 0.04], ["Si", 0.8757, 0.1246, 0.0396], ["Ge", 0.6189, 0.8696, 0.0479], ["Si", 0.878, 0.6228, 0.0491], ["Si", 0.9796, 0.2748, 0.0007], ["Ge", 0.2781, 0.9737, 0.9989], ["Si", 0.002, 0.7215, 0.0018], ["Ge", 0.2303, 0.5307, 0.9998], ["Si", 0.5169, 0.2204, 0.9974], ["Ge", 0.7225, 0.0044, 0.0007], ["Si", 0.4859, 0.765, 0.0027], ["Ge", 0.7664, 0.4937, 0.0023], ["O", 0.7717, 0.5702, 0.7745], ["O", 0.9582, 0.4566, 0.4668], ["La", 0.6196, 0.8292, 0.6205], ["O", 0.1017, 0.8406, 0.8636], ["O", 0.6351, 0.5146, 0.8525], ["La", 0.7604, 0.5731, 0.6863], ["La", 0.0405, 0.1032, 0.6115], ["O", 0.6584, 0.3039, 0.7879], ["O", 0.6706, 0.6942, 0.5511], ["O", 0.2749, 0.1461, 0.869], ["La", 0.9728, 0.2952, 0.6993], ["O", 0.3721, 0.1096, 0.5472], ["O", 0.889, 0.0935, 0.7915], ["O", 0.8277, 0.2829, 0.852], ["La", 0.2536, 0.0094, 0.4886], ["La", 0.9291, 0.407, 0.9092], ["Hf", 0.7016, 0.1736, 0.6524], ["Hf", 0.5993, 0.5357, 0.5725], ["O", 0.7152, 0.9218, 0.9522], ["O", 0.0344, 0.0321, 0.4706], ["O", 0.6389, 0.1364, 0.5965], ["O", 0.5645, 0.6932, 0.9679], ["O", 0.2355, 0.0297, 0.9477], ["O", 0.7745, 0.959, 0.8447], ["O", 0.9259, 0.3845, 0.7742], ["O", 0.229, 0.0258, 0.6344], ["Hf", 0.0009, 0.6851, 0.8635], ["O", 0.349, 0.9099, 0.8676], ["La", 0.8343, 0.599, 0.511], ["O", 0.1043, 0.3417, 0.8789], ["O", 0.5409, 0.1948, 0.6903], ["O", 0.7605, 0.4574, 0.5574], ["La", 0.3269, 0.1913, 0.6692], ["O", 0.3103, 0.6681, 0.6905], ["La", 0.8723, 0.883, 0.7098], ["O", 0.937, 0.4851, 0.6588], ["O", 0.489, 0.8765, 0.5594], ["O", 0.4016, 0.8729, 0.9797], ["O", 0.4243, 0.6094, 0.5577], ["O", 0.611, 0.1134, 0.9818], ["O", 0.2961, 0.4835, 0.9528], ["Hf", 0.7595, 0.4329, 0.8176], ["O", 0.3643, 0.3898, 0.8771], ["La", 0.4307, 0.2364, 0.8291], ["Hf", 0.1465, 0.0233, 0.728], ["Hf", 0.2117, 0.4852, 0.857], ["O", 0.1426, 0.8541, 0.6966], ["O", 0.5013, 0.3787, 0.5864], ["O", 0.0195, 0.2403, 0.5537], ["O", 0.8394, 0.7276, 0.8858], ["O", 0.7551, 0.5522, 0.9498], ["La", 0.0427, 0.2373, 0.817], ["O", 0.8736, 0.8776, 0.44], ["O", 0.7167, 0.0092, 0.6758], ["La", 0.5125, 0.7485, 0.5024], ["La", 0.371, 0.5297, 0.6298], ["O", 0.0845, 0.5649, 0.8986], ["O", 0.8718, 0.2134, 0.636], ["O", 0.1191, 0.6108, 0.8155], ["O", 0.9266, 0.7658, 0.8074], ["Hf", 0.2635, 0.4061, 0.7468], ["O", 0.5964, 0.5977, 0.63], ["O", 0.335, 0.5643, 0.7674], ["O", 0.4547, 0.2722, 0.9563], ["O", 0.9082, 0.526, 0.8419], ["Hf", 0.9549, 0.9481, 0.8247], ["La", 0.556, 0.9732, 0.7301], ["Hf", 0.7224, 0.1271, 0.8247], ["La", 0.536, 0.9687, 0.9066], ["O", 0.3338, 0.6269, 0.8644], ["O", 0.7711, 0.2528, 0.4787], ["O", 0.5383, 0.5303, 0.4782], ["O", 0.72, 0.8588, 0.7548], ["O", 0.7952, 0.763, 0.6562], ["O", 0.5001, 0.7911, 0.6898], ["O", 0.0369, 0.0645, 0.8643], ["La", 0.9867, 0.2447, 0.4866], ["O", 0.2947, 0.7847, 0.6143], ["O", 0.4542, 0.9514, 0.4654], ["O", 0.4521, 0.9681, 0.6396], ["O", 0.7374, 0.327, 0.6954], ["O", 0.9072, 0.7701, 0.9677], ["O", 0.5638, 0.511, 0.7198], ["La", 0.2545, 0.2733, 0.9321], ["O", 0.709, 0.729, 0.4666], ["O", 0.6155, 0.1162, 0.4435], ["O", 0.1237, 0.618, 0.4439], ["O", 0.4178, 0.3011, 0.759], ["Hf", 0.5824, 0.3308, 0.7316], ["O", 0.1717, 0.5492, 0.6108], ["La", 0.7011, 0.751, 0.8185], ["O", 0.3291, 0.0033, 0.7162], ["Hf", 0.3504, 0.964, 0.5852], ["O", 0.1047, 0.9659, 0.7836], ["O", 0.3268, 0.3985, 0.6861], ["O", 0.4786, 0.7715, 0.7778], ["Hf", 0.9691, 0.5663, 0.7749], ["O", 0.5902, 0.1395, 0.87], ["O", 0.0431, 0.2493, 0.9563], ["Hf", 0.7417, 0.7413, 0.9363], ["La", 0.2905, 0.7664, 0.816], ["O", 0.0085, 0.608, 0.548], ["O", 0.3767, 0.3761, 0.4452], ["O", 0.1718, 0.2147, 0.7339], ["Hf", 0.4536, 0.6522, 0.7317], ["O", 0.2175, 0.3668, 0.8071], ["O", 0.8747, 0.3752, 0.9864], ["O", 0.9372, 0.6702, 0.7237], ["O", 0.6042, 0.7743, 0.891], ["Hf", 0.198, 0.9924, 0.8872], ["La", 0.0958, 0.6355, 0.6773], ["La", 0.9944, 0.4234, 0.593], ["O", 0.1057, 0.6291, 0.9843], ["Hf", 0.3205, 0.8561, 0.6709], ["O", 0.9993, 0.0654, 0.6947], ["La", 0.4889, 0.5521, 0.9049], ["La", 0.2014, 0.6925, 0.5522], ["O", 0.1203, 0.2675, 0.6408], ["La", 0.552, 0.2227, 0.5435], ["O", 0.209, 0.2181, 0.4688], ["O", 0.5803, 0.0838, 0.7893], ["O", 0.2776, 0.7663, 0.4784], ["O", 0.2014, 0.9154, 0.549], ["O", 0.1015, 0.4907, 0.7322]]}, "definitions": "The barrier for holes is the channel's valence edge less the insulator's, and that for electrons is the insulator's conduction edge less the channel's. By our own rule, the glass's valence edge passes over one filled level for every 20 anions, which in oxides usually puts it 0.2 to 0.7 eV under the highest, and with nitrogen can put it further. Its conduction edge passes over up to as many empty levels that are spread over fewer than ten atoms.", "run_times": ["r²SCAN and HSE06 on the channel's crystal in our DFT code (8 atoms): 120 s on 16 vCPUs (Intel Xeon).", "melt, quench and vibrations of the glass with PET-MAD, 6 runs (100 atoms): 1,805 to 3,463 s each on 4 vCPUs (AMD EPYC).", "r²SCAN relaxation of the glass in our DFT code, 6 runs (100 atoms): 272 to 474 s each on 16 vCPUs (AMD EPYC, Intel Xeon).", "levels of the glass in our DFT code, once with HSE06 and twice with dielectric-dependent PBE0, 6 runs (100 atoms): 453 to 999 s each on 16 vCPUs (AMD EPYC, Intel Xeon).", "melt and quench of the insulator on the channel with PET-MAD, 10 runs (212 atoms): 571 to 1,368 s each on 16 vCPUs (AMD EPYC, Intel Xeon).", "r²SCAN relaxation of the stack in our DFT code, 10 runs (212 atoms): 209 to 742 s each on 16 vCPUs (AMD EPYC, Intel Xeon)."]}